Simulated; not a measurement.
{"formula": "LiV(PO4)F", "space_group": "P-1", "property": "infrared spectrum", "method": {"name": "r²SCAN+U (U = 1 eV on V), from the harmonic vibrations at Γ and the Born charges, with those charges from Berry phases, and with the electronic permittivity in HSE06", "program": "dft", "known_error": "In our tests of r²SCAN on 200 measured infrared and Raman lines of 41 crystals, half of the frequencies were within 1.6% and nine in ten within 7%, soft ones worst, but no intensity was compared with a measurement; none of those tests was on a magnet."}, "notes": ["In our tests HSE06's electronic permittivity was 5% below the measured one in MnO, and 7 to 25% below PBEsol+U's in four oxides.", "By symmetry, the optical modes are 21Ag, seen in Raman spectra alone; and 24Au, seen in infrared spectra alone.", "Only a few kinds of bond are examined in naming a mode's motion, so it may also stretch others.", "The lines are at their harmonic, transverse frequencies. Stability away from Γ wasn't calculated. Intensities are areas, averaged over directions and for a mole of the formula as it's written. A relative one has the largest as 100, and is null where symmetry forbids the line. Only the main shares of the kinetic energy are given.", "The remaining notes are on the crystal's structure and ground state.", "In our tests on oxides, the gap in r²SCAN with a U missed measured ones by 0.5 eV on average, and was about as often too wide as too narrow.", "r²SCAN+U can choose the wrong magnetic order, or give one to a crystal that really has none."], "caution": "Some of these results are doubtful; see the notes after them.", "structure": {"cell": {"a": 5.157, "b": 5.307, "c": 7.282, "alpha": 106.8, "beta": 108.91, "gamma": 97.96}, "sites": [["Li", "2i", 0.268, 0.6173, 0.1886], ["V", "1a", 0, 0, 0], ["V", "1b", 0, 0, 0.5], ["P", "2i", 0.3217, 0.6403, 0.7648], ["O", "2i", 0.1236, 0.6623, 0.8878], ["O", "2i", 0.2487, 0.7847, 0.6096], ["O", "2i", 0.3101, 0.3405, 0.6581], ["O", "2i", 0.3685, 0.2424, 0.0782], ["F", "2i", 0.1357, 0.9297, 0.2649]], "relaxed_in": "r²SCAN+U (U = 1 eV on V)", "starting_structure": "a calculated one from the Materials Project"}, "values": {"infrared_active_lines": 24, "strongest_line_cm-1": 996, "its_intensity_km_per_mol": 1469, "total_intensity_km_per_mol": 6868, "highest_polar_longitudinal_frequency_cm-1": 1197, "lines": [{"frequency_cm-1": 120, "symmetry": "Ag", "relative_intensity": null, "raman_active": true, "kinetic_energy": "O 86%", "motion": "turns PO₄ groups"}, {"frequency_cm-1": 136, "symmetry": "Ag", "relative_intensity": null, "raman_active": true, "kinetic_energy": "O 56%, P 18%", "motion": "shifts PO₄ groups"}, {"frequency_cm-1": 144, "symmetry": "Au", "relative_intensity": 1, "raman_active": false, "kinetic_energy": "O 70%, V 19%", "motion": "turns PO₄ groups"}, {"frequency_cm-1": 149, "symmetry": "Au", "relative_intensity": 2, "raman_active": false, "kinetic_energy": "O 64%, V 16%", "motion": "turns PO₄ groups"}, {"frequency_cm-1": 174, "symmetry": "Ag", "relative_intensity": null, "raman_active": true, "kinetic_energy": "O 81%"}, {"frequency_cm-1": 191, "symmetry": "Au", "relative_intensity": 4, "raman_active": false, "kinetic_energy": "Li 67%, V 28%"}, {"frequency_cm-1": 201, "symmetry": "Ag", "relative_intensity": null, "raman_active": true, "kinetic_energy": "Li 49%, F 37%"}, {"frequency_cm-1": 224, "symmetry": "Ag", "relative_intensity": null, "raman_active": true, "kinetic_energy": "Li 37%, O 30%, F 25%"}, {"frequency_cm-1": 235, "symmetry": "Au", "relative_intensity": 3, "raman_active": false, "kinetic_energy": "F 43%, V 26%, O 21%"}, {"frequency_cm-1": 241, "symmetry": "Au", "relative_intensity": 2, "raman_active": false, "kinetic_energy": "F 40%, O 29%, V 21%"}, {"frequency_cm-1": 250, "symmetry": "Au", "relative_intensity": 10, "raman_active": false, "kinetic_energy": "Li 42%, O 27%, V 21%"}, {"frequency_cm-1": 263, "symmetry": "Ag", "relative_intensity": null, "raman_active": true, "kinetic_energy": "O 68%, F 16%"}, {"frequency_cm-1": 268, "symmetry": "Au", "relative_intensity": 10, "raman_active": false, "kinetic_energy": "O 50%, F 22%"}, {"frequency_cm-1": 283, "symmetry": "Ag", "relative_intensity": null, "raman_active": true, "kinetic_energy": "O 59%, F 24%"}, {"frequency_cm-1": 293, "symmetry": "Ag", "relative_intensity": null, "raman_active": true, "kinetic_energy": "F 52%, Li 31%"}, {"frequency_cm-1": 296, "symmetry": "Au", "relative_intensity": 1, "raman_active": false, "kinetic_energy": "V 39%, O 24%, F 19%"}, {"frequency_cm-1": 305, "symmetry": "Ag", "relative_intensity": null, "raman_active": true, "kinetic_energy": "O 65%, P 20%"}, {"frequency_cm-1": 305, "symmetry": "Au", "relative_intensity": 13, "raman_active": false, "kinetic_energy": "V 53%, O 22%, Li 21%"}, {"frequency_cm-1": 320, "symmetry": "Au", "relative_intensity": 19, "raman_active": false, "kinetic_energy": "V 50%, O 40%"}, {"frequency_cm-1": 336, "symmetry": "Ag", "relative_intensity": null, "raman_active": true, "kinetic_energy": "Li 42%, O 32%, F 20%"}, {"frequency_cm-1": 364, "symmetry": "Au", "relative_intensity": 24, "raman_active": false, "kinetic_energy": "O 54%, V 29%"}, {"frequency_cm-1": 384, "symmetry": "Au", "relative_intensity": 23, "raman_active": false, "kinetic_energy": "V 51%, O 40%"}, {"frequency_cm-1": 403, "symmetry": "Ag", "relative_intensity": null, "raman_active": true, "kinetic_energy": "O 91%", "motion": "bends PO₄ groups"}, {"frequency_cm-1": 413, "symmetry": "Au", "relative_intensity": 15, "raman_active": false, "kinetic_energy": "O 55%, V 29%"}, {"frequency_cm-1": 451, "symmetry": "Ag", "relative_intensity": null, "raman_active": true, "kinetic_energy": "Li 35%, O 32%, F 30%"}, {"frequency_cm-1": 456, "symmetry": "Au", "relative_intensity": 6, "raman_active": false, "kinetic_energy": "V 38%, O 31%, F 25%"}, {"frequency_cm-1": 464, "symmetry": "Ag", "relative_intensity": null, "raman_active": true, "kinetic_energy": "O 65%, F 26%", "motion": "bends PO₄ groups"}, {"frequency_cm-1": 470, "symmetry": "Au", "relative_intensity": 28, "raman_active": false, "kinetic_energy": "Li 51%, F 25%", "motion": "stretches V–F"}, {"frequency_cm-1": 484, "symmetry": "Ag", "relative_intensity": null, "raman_active": true, "kinetic_energy": "Li 47%, F 35%, O 17%"}, {"frequency_cm-1": 489, "symmetry": "Au", "relative_intensity": 23, "raman_active": false, "kinetic_energy": "F 40%, O 35%", "motion": "stretches V–F"}, {"frequency_cm-1": 508, "symmetry": "Au", "relative_intensity": 7, "raman_active": false, "kinetic_energy": "O 48%, V 20%, Li 18%"}, {"frequency_cm-1": 561, "symmetry": "Au", "relative_intensity": 6, "raman_active": false, "kinetic_energy": "O 61%, P 28%", "motion": "bends PO₄ groups"}, {"frequency_cm-1": 571, "symmetry": "Ag", "relative_intensity": null, "raman_active": true, "kinetic_energy": "O 71%, P 22%", "motion": "bends PO₄ groups"}, {"frequency_cm-1": 607, "symmetry": "Ag", "relative_intensity": null, "raman_active": true, "kinetic_energy": "O 71%, P 26%", "motion": "bends PO₄ groups"}, {"frequency_cm-1": 622, "symmetry": "Au", "relative_intensity": 3, "raman_active": false, "kinetic_energy": "O 66%, P 22%", "motion": "bends PO₄ groups"}, {"frequency_cm-1": 633, "symmetry": "Ag", "relative_intensity": null, "raman_active": true, "kinetic_energy": "O 69%, P 27%", "motion": "bends PO₄ groups"}, {"frequency_cm-1": 640, "symmetry": "Au", "relative_intensity": 2, "raman_active": false, "kinetic_energy": "O 61%, P 24%", "motion": "bends PO₄ groups"}, {"frequency_cm-1": 944, "symmetry": "Au", "relative_intensity": 60, "raman_active": false, "kinetic_energy": "O 65%, P 34%", "motion": "stretches P–O antisymmetrically"}, {"frequency_cm-1": 944, "symmetry": "Ag", "relative_intensity": null, "raman_active": true, "kinetic_energy": "O 66%, P 33%", "motion": "stretches P–O antisymmetrically"}, {"frequency_cm-1": 996, "symmetry": "Au", "relative_intensity": 100, "raman_active": false, "kinetic_energy": "O 62%, P 38%", "motion": "stretches P–O antisymmetrically"}, {"frequency_cm-1": 1014, "symmetry": "Ag", "relative_intensity": null, "raman_active": true, "kinetic_energy": "O 59%, P 41%", "motion": "stretches P–O antisymmetrically"}, {"frequency_cm-1": 1021, "symmetry": "Au", "relative_intensity": 23, "raman_active": false, "kinetic_energy": "O 85%", "motion": "stretches P–O"}, {"frequency_cm-1": 1027, "symmetry": "Ag", "relative_intensity": null, "raman_active": true, "kinetic_energy": "O 92%", "motion": "stretches P–O"}, {"frequency_cm-1": 1058, "symmetry": "Au", "relative_intensity": 85, "raman_active": false, "kinetic_energy": "O 61%, P 38%", "motion": "stretches P–O antisymmetrically"}, {"frequency_cm-1": 1113, "symmetry": "Ag", "relative_intensity": null, "raman_active": true, "kinetic_energy": "O 64%, P 34%", "motion": "stretches P–O antisymmetrically"}]}, "ground_state": {"method": "r²SCAN+U", "program": "dft", "energy_above_hull_meV_per_atom": 0, "magnetic_order": "ferromagnetic", "kind_of_order_is_decided_in_this_method": false}, "notes_on_the_results": {"notes": ["The second strongest line, at 1058 cm⁻¹, is 85% as strong as the strongest, so a small error could make them change places.", "The Born charges, as means over directions and each element's atoms, are 1.13 for Li, 3.75 for V, 4.10 for P, −1.96 for O and −1.15 for F. A line's dipole needn't follow from the mean Born charges, since their principal values run from 2.64 to 4.82 for V, from −3.77 to −1.01 for O and from −1.94 to −0.64 for F.", "The remaining notes are on the crystal's structure and ground state.", "The magnetic order is undecided, since the lowest states are too close to rank with confidence.", "The gap depends on the order: in r²SCAN+U and on the same k-points, another state, with opposed spins and no net moment, has a gap that is 0.29 eV wider."]}, "run_times": {"this_property": ["r²SCAN+U finite-difference Γ-point phonons with their ground state (16 atoms, 84 k-points, spin-polarised): 29 min on 16 vCPUs (AMD EPYC).", "r²SCAN+U single point with Berry-phase polarisation, 49 runs (16 atoms, 144 k-points, spin-polarised): 13 to 35 s each on 16 vCPUs (AMD EPYC), summing to 20 min.", "HSE06 single point (16 atoms, 36 k-points, spin-polarised): 2.8 min on 16 vCPUs (AMD EPYC).", "HSE06 DFPT permittivity and Born charges with their ground state (16 atoms, 36 k-points, further k-points of its own for the field's response, spin-polarised): 4.1 min on 32 vCPUs (AMD EPYC).", "Together these used 16 vCPU-hours."]}}